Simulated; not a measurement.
{"formula": "NaCu3V4O12", "space_group": "Im-3", "property": "plasma frequency and Fermi velocity", "method": {"name": "r²SCAN", "program": "The DFT code and BoltzTraP2 26.3.1", "known_error": "In our tests on 28 metals, its plasma frequencies missed the measured ones by 13% in the median and were mostly too high, most of all in the magnets Fe and FeSn, at 1.7 and 2.6 times the measured."}, "notes": ["BoltzTraP2 interpolated the bands from 76 irreducible k-points. The sums over the Fermi surface are at 300 K, without spin–orbit coupling. The plasma frequency is Drude's, unscreened. All electrons are taken to have one mean free path λ, which isn't calculated. Correlations that make electrons heavier are left out.", "These are the figures of the magnetic order that is given, and can change much with that order.", "The remaining notes are on the crystal's structure and ground state.", "r²SCAN binds monovalent Cu in oxides too weakly against divalent Cu and the metal, by about 0.1 eV for each Cu atom in our test against measurement. So it makes Cu₂O unstable against CuO and Cu, though the real one is stable.", "Without a U, r²SCAN can turn an insulating oxide or halide with moments into a metal.", "r²SCAN can give a metal moments that are too large, or that the real one lacks, and can choose the wrong order."], "structure": {"cell": {"a": 7.222}, "sites": [["Na", "2a", 0, 0, 0], ["Cu", "6b", 0, 0.5, 0.5], ["V", "8c", 0.25, 0.25, 0.25], ["O", "24g", 0, 0.186, 0.3028]], "relaxed_in": "r²SCAN", "starting_structure": "a calculated one from the Materials Cloud three-dimensional crystals database, as copied in the data set Massive Atomic Diversity"}, "values": {"plasma_frequency_eV": 2.23, "rms_fermi_velocity_1e5_m_per_s": 2.79, "resistivity_times_mean_free_path_1e-16_ohm_m2": 30.1, "spin_polarisation_of_current_percent": 100}, "ground_state": {"method": "r²SCAN", "program": "dft", "energy_above_hull_meV_per_atom": 33, "magnetic_order": "ferrimagnetic"}, "notes_on_the_results": {"notes": ["The mean plasma frequency is 0.00 eV for the spin of the positive moments and 2.23 eV for the spin of the negative moments, which add in squares. In these sums the two spins have 0.00 and 0.23 states per eV and atom. With one relaxation time, the current's spin polarisation is 100%, in favour of the spin of the negative moments."]}, "run_times": {"this_property": ["r²SCAN single point with band energies, 3 runs (20 atoms, 8×8×8 k-mesh, spin-polarised): from 18 s (bands at 35 k-points) to 53 s (bands at 320 k-points) on 16 vCPUs (AMD EPYC), summing to 89 s.", "BoltzTraP2, band interpolation and Boltzmann transport, 2 runs (20 atoms): 7 s (12 bands, 35 irreducible k-points) and 7 s (13 bands, 76 irreducible k-points) on 4 vCPUs (AMD EPYC).", "Together these used 25 vCPU-minutes."]}}